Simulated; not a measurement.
{"formula": "Cs3PuF7", "space_group": "Cm", "property": "orbital make-up of the electronic states", "method": {"name": "r²SCAN+U (U = 1 eV on Pu), with Löwdin's projections of the states", "program": "dft", "known_error": "We haven't tested it with a U on an f shell, and without a U another choice of orbitals often changes a share by 10 to 60% of itself, and typically moves a centre by 0.1 eV, or by 0.3 for an early metal's d and 0.7 for a metal's p."}, "notes": ["The DFT code projects the states on free atoms' orbitals, made orthogonal by Löwdin's method, and our own script averages over energy, so counts and shares are approximate.", "A shell's centre is the mean energy of the middle 80% of its filled states, over all its element's atoms, and its marks are the means around their 10% and 90% points. Its count includes its share of the bonds, so a formally empty shell has one too.", "What a shell has below the lowest energy that is counted, as in the 2s bands of N, O and F, is left out, so its count can be short.", "Energies are from the valence-band top, and states are counted down to −12 eV, or −17 for Cs 5p. A shell may have gaps between its marks, so its centre is a mean and needn't be a level. Weight in a distant band can pull a mark far out, and the centre too.", "The U lowers the filled states of the shell that it acts on and raises the empty ones, so these figures depend on its size.", "In reality the 5f states of Pu are much changed by spin–orbit coupling and by correlation, which are left out, so their figures are only a rough guide.", "The shares of the highest filled and the lowest empty state are means over any states that are degenerate with them. Those within 0.3 eV can differ, since a flatter band nearby can outweigh that state.", "The rest of the states lies in shells that aren't named, such as most elements' outer s, or in no orbital, as between the atoms. Most metals' empty p shells aren't projected on, so their neighbours' counts and shares take in part of that weight.", "The empty d shell of Cs isn't projected on, so the other atoms' shares take in part of that weight.", "The d shell of Pu is wide enough to take in part of the neighbours' states, so its weight in the filled states can be too high.", "These states are calculated without spin–orbit coupling, which would split Cs 5p.", "The remaining notes are on the crystal's structure and ground state.", "With spin–orbit coupling a gap in r²SCAN+U is usually too narrow, so it needn't be nearer the real one than the gap without.", "r²SCAN+U can choose the wrong magnetic order, or give one to a crystal that really has none."], "caution": "The crystal's structure or ground state is in some doubt; see the notes after the results.", "values": {"filled_shells": {"Cs 5p": {"electrons_per_atom": 5.9, "centre_eV": -6.07, "lower_mark_eV": -6.5, "upper_mark_eV": -5.0}, "Pu 6d": {"electrons_per_atom": 1.2, "centre_eV": -3.27, "lower_mark_eV": -5.0, "upper_mark_eV": -2.8}, "Pu 5f": {"electrons_per_atom": 4.6, "centre_eV": -1.06, "lower_mark_eV": -3.0, "upper_mark_eV": 0.0}, "F 2p": {"electrons_per_atom": 5.6, "centre_eV": -2.43, "lower_mark_eV": -3.5, "upper_mark_eV": -1.4}}, "shares_within_0.3_eV_of_the_valence_band_top_percent": {"Pu 5f": 70, "F 2p": 27, "the rest": 3}, "shares_within_0.3_eV_of_the_conduction_band_bottom_percent": {"Pu 5f": 91, "F 2p": 7, "the rest": 2}, "shares_of_the_highest_filled_state_percent": {"Pu 5f": 68, "F 2p": 28, "the rest": 3}, "shares_of_the_lowest_empty_state_percent": {"Pu 5f": 93, "F 2p": 5, "the rest": 2}, "other_spins_edge_below_the_valence_band_top_eV": 1.17, "other_spins_edge_above_the_conduction_band_bottom_eV": 0.92, "top_and_bottom_have_opposite_spins": false}, "structure": {"cell": {"a": 9.98, "b": 9.071, "c": 7.521, "beta": 130.18}, "sites": [["Cs", "2a", 0, 0, 0], ["Cs", "4b", 0.0134, 0.2693, 0.5611], ["Pu", "2a", 0.5507, 0, 0.1036], ["F", "2a", 0.3682, 0, 0.1769], ["F", "2a", 0.6938, 0, 0.9708], ["F", "2a", 0.8325, 0, 0.4452], ["F", "4b", 0.1178, 0.278, 0.2711], ["F", "4b", 0.3817, 0.16, 0.8194]], "relaxed_in": "r²SCAN+U (U = 1 eV on Pu)", "starting_structure": "a calculated one from the Alexandria database"}, "ground_state": {"method": "r²SCAN+U", "program": "dft", "energy_above_hull_meV_per_atom": 14, "magnetic_order": "ferromagnetic", "kind_of_order_is_decided_in_this_method": false}, "notes_on_the_results": {"notes": ["The highest energy at which Cs 5p holds most of the states is −5.76 eV, and the next band begins 1.90 eV above that.", "The remaining notes are on the crystal's structure and ground state.", "The crystal lies 14 meV per atom above another structure of this formula, one built by analogy with a form of Cs₃NpF₇, in space group Cm too but with its atoms arranged differently.", "The ground state's moments on plutonium are the spins alone, without the orbital moments that spin–orbit coupling brings. The real moments on plutonium, and their order, may be quite different, or they may vanish.", "The magnetic order is undecided, since the lowest states are too close to rank with confidence.", "An order of the f orbitals strains the crystal by up to 1.1% and shifts atoms by up to 0.07 Å, which is averaged out in the structure that is given.", "The electrons with a U may settle in several states, and this is the lowest that a search found in this cell. An order of f orbitals can distort a crystal far more here than it really does."]}, "run_times": {"this_property": ["r²SCAN+U single point with density of states (11 atoms, 5×5×5 k-mesh, 10×10×10 k-mesh for the density of states, spin-polarised): 2.7 min on 16 vCPUs (AMD EPYC)."]}}